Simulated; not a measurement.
{"formula": "V7O13", "space_group": "P-1", "property": "magnetic ground state among collinear orders", "method": {"name": "r²SCAN", "program": "dft", "known_error": "On oxides and halides that come out as metals without a U in our tests, it told rightly whether a magnet has a net moment or is an antiferromagnet in 25 of 44, and gave moments to 32 of 38 that have no magnetic order."}, "notes": ["The moments are spins alone, and a site's is that within a sphere whose radius is about 0.4 of its atom's shortest bond.", "A label such as V1 counts that element's sites, in the structure's order.", "The polarisation is averaged over about 0.1 eV.", "Without a U, r²SCAN can turn an insulating oxide or halide with moments into a metal.", "r²SCAN can give a metal moments that are too large, or that the real one lacks, and can choose the wrong order."], "caution": "Some of these results are doubtful; see the notes after them.", "values": {"magnetic_order": "ferromagnetic", "kind_of_order_is_decided_in_this_method": true, "net_moment_μB_per_formula_unit": 9.0, "magnetisation_T": 0.53, "site_moments_μB": {"V1": 1.06, "V2": 1.21, "V3": 0.95, "V4": 0.85, "V5": 1.11, "V6": 1.07, "V7": 1.02, "V8": 1.13, "O1": -0.1, "O3": -0.09, "O5": -0.06, "O7": -0.07, "O8": -0.09, "O9": -0.09, "O10": -0.08, "O11": -0.1, "O12": -0.08, "O13": -0.07}, "spin_polarisation_at_fermi_level_percent": 100, "whole_band_gap_of_the_insulating_spin_eV": 2.93, "list_of_orders": [{"order": "parallel spins", "energy_meV_per_magnetic_atom": 0}, {"order": "spins opposed in all of the V3–V4 pairs at 2.78 Å, none of the V2–V7 pairs at 2.79 Å, none of the V1–V8 pairs at 2.84 Å, none of the V7–V8 pairs at 3.43 Å, none of the V3–V5 pairs at 3.46 Å and none of the V3–V7 pairs at 3.48 Å", "energy_meV_per_magnetic_atom": 12.0}, {"order": "spins opposed in all of the V3–V4 pairs at 2.78 Å, none of the V2–V7 pairs at 2.79 Å, none of the V1–V8 pairs at 2.84 Å, none of the V7–V8 pairs at 3.43 Å, half of the V3–V5 pairs at 3.46 Å and half of the V3–V7 pairs at 3.48 Å", "energy_meV_per_magnetic_atom": 24}, {"order": "spins opposed in none of the V3–V4 pairs at 2.78 Å, all of the V2–V7 pairs at 2.79 Å, none of the V1–V8 pairs at 2.84 Å, all of the V7–V8 pairs at 3.43 Å, none of the V3–V5 pairs at 3.46 Å and all of the V3–V7 pairs at 3.48 Å", "energy_meV_per_magnetic_atom": 55}]}, "structure": {"cell": {"a": 5.431, "b": 6.991, "c": 11.125, "alpha": 84.04, "beta": 89, "gamma": 70.88}, "sites": [["V", "1a", 0, 0, 0], ["V", "1c", 0, 0.5, 0], ["V", "2i", 0.2034, 0.2858, 0.5579], ["V", "2i", 0.2068, 0.7858, 0.5537], ["V", "2i", 0.2133, 0.9847, 0.2928], ["V", "2i", 0.2218, 0.4755, 0.289], ["V", "2i", 0.3879, 0.2644, 0.8582], ["V", "2i", 0.3883, 0.7652, 0.8515], ["O", "2i", 0.0273, 0.4269, 0.8309], ["O", "2i", 0.0509, 0.5708, 0.5928], ["O", "2i", 0.1077, 0.7311, 0.9504], ["O", "2i", 0.1295, 0.7345, 0.3763], ["O", "2i", 0.1498, 0.864, 0.7088], ["O", "2i", 0.198, 0.0507, 0.4733], ["O", "2i", 0.2477, 0.9022, 0.1385], ["O", "2i", 0.2789, 0.0327, 0.8993], ["O", "2i", 0.3221, 0.2049, 0.2492], ["O", "2i", 0.3688, 0.3298, 0.0142], ["O", "2i", 0.4184, 0.1913, 0.6799], ["O", "2i", 0.4569, 0.336, 0.443], ["O", "2i", 0.4967, 0.4924, 0.7964]], "relaxed_in": "r²SCAN", "starting_structure": "a calculated one from the Materials Project"}, "ground_state": {"method": "r²SCAN", "program": "dft", "energy_above_hull_meV_per_atom": 1}, "notes_on_the_results": {"notes": ["By their coarse meshes of k-points, the list's energies can be several meV off.", "The pairs that O bridges at over 140° are V–O–V at 3.55 Å (142°).", "This is the lowest state found from 51 collinear starts. The list's distances and energies, per V, are from rougher runs with fewer k-points, on the structure relaxed from parallel spins. With the two compared states relaxed and with the full k-points, the best other state lies 10.4 meV per V higher. The list leaves out further states, from +27 up.", "It is a half-metal, with its gap in the minority spin."]}}